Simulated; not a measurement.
{"material": "amorphous SiO₂/largely crystalline HfO₂ with an oxide layer of Ba", "family": "dipole layers between amorphous silica and largely crystalline hafnia", "design": {"dopant": "Ba", "codopant": null, "share": 50}, "added_cations_1e14_per_cm2": {"Ba": 7.26}, "method": "Learned potentials made this structure. NEP89 quenched the two films, and PET-MAD relaxed them, and then, with every mass set to 25 u, melted the middle of the stack at 5000 K, held it at 3200 K for 4.5 ps, cooled it to 1400 K in 9 ps and then to 100 K, and relaxed it. r²SCAN at 500 eV (PAW, Γ point, dipole correction) then relaxed it for up to 12 steps, towards 0.12 eV/Å. Atoms tagged 0 stayed where the potentials put them, and those tagged 2 moved as one body. The undoped stacks' and crystalline oxides' values were calculated beforehand in the DFT code, with the same PAW files. A threshold shift is the vacuum step of a blank, which is the same stack with a layer of HfO₂, less this stack's.", "check_against_measurements": "This method missed its check: for six elements, differences between mean shifts were 0.32 V off, where 0.25 was allowed and predicting no change gives 0.44. That supports a large change's direction, and not its size. The other quantities are unchecked. No measured shift was compared for Ba.", "limits": "There is no silicon channel, gate metal or fixed charge, and the layer was put at the interface by hand. The potentials have no explicit long-range electrostatics. PET-MAD's energies favour large dipoles more than r²SCAN's do, so it probably exaggerates differences between layers. The slab's free faces can set its gap. The melt's height is fixed by an assumed volume for each oxide, which the added thickness mostly repeats.", "note": "This is one small glass. Its step scatters from glass to glass by 0.6 to 1.2 V, depending on the layer, so only the mean of many is a prediction. A state's shares are as the DFT code divides it among the atoms, and another division would give other shares.", "zero_of_the_shifts": "The blank only adds HfO₂ to HfO₂, which should shift nothing, yet its vacuum step lies 0.26 ± 0.05 V from that of the stack with no layer, for an unknown cause. So the zero of these shifts is unsure by about that much, and those from the blank were mostly more negative than the measured ones.", "threshold_shift_of_all_cells_V": {"mean": -1.329, "standard_error": 0.079, "cells": 126, "mean_from_the_stack_with_no_layer": -1.066}, "r2SCAN": {"vacuum_step_hafnia_less_silica_eV": 0.803, "slab_gap_eV": 3.052, "highest_filled_state_shares": {"Si": 0.0, "O": 0.94, "Hf": 0.06, "Ba": 0.0}, "lowest_empty_state_shares": {"Si": 0.17, "O": 0.66, "Hf": 0.01, "Ba": 0.17}, "threshold_shift_V": -2.582, "largest_force_left_eV_per_angstrom": 0.09, "dopants": {"Ba": {"effective_coordination_number": 4.83, "oxygen_bond_angstrom": 2.635, "share_of_its_oxygens_on_Si": 0.5, "share_of_its_oxygens_on_Hf": 0.54}}, "Si_O_Si_bridges": 44, "oxygens_on_one_Si": 8, "O_O_bonds": 0}, "structure_from_the_learned_potentials": {"cell_angstrom": [10.5, 10.5, 30.0], "elements": "Si O O Si O O O O O O O O O O Si O O O O Si O Si O Si O O O Si O O Si O Si Si O O O O O Si O O Si Si Si Si Si O O O O O O Si Si O O O Si Si Si Si O O O O O O Si Si O O O O O Hf O O Hf Hf O O O Hf Hf O Hf O Hf O O Hf O O O O O O O O O O Hf Hf O Hf O Hf Hf Hf O O Hf O O O O O O O O Hf O O O O O O Hf O O Hf O Hf Hf O Hf O Hf Hf Hf O O O O O Ba Ba Ba Ba O O Ba O O O Ba Ba Ba O", "tags": "0110000011001011011111110101001001100110111010111110011011000011000001101222211212122212221112222212212111211111211122111211212112221111222121221111111111111111", "positions_angstrom": [[5.218, 5.362, 8.195], [0.958, 1.362, 15.86], [9.357, 3.117, 9.241], [4.324, 3.213, 6.306], [1.137, 1.319, 6.122], [6.629, 0.207, 6.324], [0.399, 10.289, 8.276], [4.559, 6.758, 7.636], [2.993, 4.066, 10.253], [1.255, 4.485, 12.214], [2.836, 3.386, 5.664], [2.194, 7.564, 6.852], [1.038, 8.545, 10.15], [7.838, 1.337, 8.441], [1.645, 3.486, 9.514], [8.511, 5.454, 10.134], [4.456, 1.588, 6.434], [9.078, 9.005, 10.056], [7.118, 4.607, 12.136], [0.576, 2.986, 12.118], [5.753, 5.422, 9.782], [4.569, 9.666, 9.552], [5.709, 8.561, 9.908], [7.78, 3.078, 12.227], [0.028, 6.51, 5.703], [1.2, 2.074, 13.299], [10.154, 7.907, 7.857], [1.573, 7.819, 11.489], [5.563, 3.87, 5.43], [4.366, 4.037, 7.728], [1.442, 2.619, 14.927], [4.326, 9.26, 6.483], [7.028, 4.199, 6.132], [9.599, 4.698, 9.216], [0.552, 7.395, 12.614], [3.38, 8.829, 8.848], [7.637, 2.713, 6.34], [7.056, 7.022, 11.546], [4.165, 10.426, 10.942], [1.472, 2.885, 6.4], [3.824, 4.983, 12.64], [9.439, 3.252, 12.261], [6.347, 8.45, 11.372], [0.607, 7.782, 6.533], [2.679, 5.067, 11.553], [0.201, 0.11, 6.654], [8.875, 9.967, 11.385], [7.133, 2.287, 13.424], [1.06, 2.428, 10.646], [9.201, 0.913, 10.717], [5.162, 8.532, 12.492], [1.792, 2.91, 7.992], [9.182, 0.542, 6.343], [7.032, 5.572, 10.797], [8.417, 1.939, 9.769], [9.522, 5.233, 7.753], [7.279, 2.546, 10.752], [2.567, 8.862, 12.329], [10.381, 8.952, 9.089], [7.81, 1.194, 6.84], [5.103, 0.162, 6.876], [3.623, 8.076, 7.422], [0.668, 4.808, 9.587], [9.518, 9.866, 12.813], [5.194, 0.178, 8.484], [0.514, 9.245, 5.819], [6.644, 5.122, 7.427], [0.252, 3.848, 5.927], [9.777, 5.136, 6.166], [3.957, 9.685, 12.41], [2.509, 6.58, 11.006], [8.309, 4.967, 5.444], [3.496, 1.994, 19.834], [5.414, 8.504, 22.746], [5.415, 5.785, 22.561], [1.917, 7.04, 24.143], [1.916, 5.786, 22.561], [9.836, 2.026, 19.844], [8.737, 6.399, 20.466], [5.412, 1.784, 24.134], [8.47, 7.729, 18.91], [3.662, 0.491, 24.499], [3.111, 8.431, 16.315], [7.163, 9.622, 23.032], [0.164, 4.377, 23.049], [1.911, 3.26, 22.752], [3.391, 7.127, 17.784], [7.161, 2.932, 24.569], [8.911, 1.784, 24.137], [8.914, 3.263, 22.756], [7.057, 9.74, 20.781], [10.146, 1.288, 17.565], [5.266, 10.191, 18.723], [7.163, 8.186, 24.565], [1.907, 0.536, 22.548], [8.918, 5.791, 22.567], [8.911, 0.538, 22.548], [1.916, 8.506, 22.745], [0.181, 7.045, 20.458], [0.162, 2.931, 24.57], [5.412, 0.534, 22.547], [9.402, 10.37, 16.113], [3.664, 4.374, 23.041], [0.95, 8.927, 19.514], [2.239, 5.552, 18.428], [5.588, 5.575, 20.33], [3.666, 8.188, 24.564], [1.885, 5.884, 20.42], [7.777, 3.374, 19.169], [1.43, 2.299, 19.943], [0.558, 3.957, 15.042], [3.712, 4.955, 20.838], [5.415, 7.038, 24.144], [6.025, 4.266, 18.787], [5.112, 7.081, 18.855], [3.767, 9.862, 21.007], [7.161, 0.49, 24.504], [3.667, 5.743, 24.516], [9.415, 7.39, 15.582], [6.842, 7.118, 20.643], [7.055, 1.765, 20.138], [3.665, 9.623, 23.028], [7.281, 4.576, 20.976], [8.976, 4.995, 19.137], [7.165, 5.743, 24.522], [0.488, 8.251, 17.742], [8.915, 8.509, 22.754], [10.374, 9.792, 20.965], [8.702, 0.458, 20.442], [5.414, 3.259, 22.75], [0.172, 5.744, 24.524], [1.911, 1.784, 24.136], [0.824, 4.181, 20.702], [4.985, 0.708, 20.417], [6.524, 8.569, 19.038], [6.999, 8.817, 17.048], [0.166, 9.625, 23.03], [0.159, 0.49, 24.505], [8.917, 7.041, 24.15], [9.028, 8.609, 17.126], [7.164, 4.377, 23.046], [3.05, 2.733, 15.144], [3.662, 2.932, 24.565], [0.169, 8.187, 24.563], [4.13, 5.836, 16.492], [8.685, 2.649, 17.477], [3.341, 0.284, 17.034], [4.443, 2.547, 12.976], [4.131, 6.859, 14.399], [0.791, 9.408, 14.559], [9.092, 10.292, 18.597], [2.576, 7.789, 19.654], [0.014, 5.207, 17.215], [7.26, 9.737, 11.7], [4.069, 0.088, 13.688], [1.21, 2.848, 18.116], [3.824, 3.67, 17.553], [7.41, 10.479, 14.643], [9.562, 5.81, 13.643], [1.31, 0.345, 18.795]]}, "structure_after_r2SCAN": {"cell_angstrom": [10.5, 10.5, 30.0], "elements": "Si O O Si O O O O O O O O O O Si O O O O Si O Si O Si O O O Si O O Si O Si Si O O O O O Si O O Si Si Si Si Si O O O O O O Si Si O O O Si Si Si Si O O O O O O Si Si O O O O O Hf O O Hf Hf O O O Hf Hf O Hf O Hf O O Hf O O O O O O O O O O Hf Hf O Hf O Hf Hf Hf O O Hf O O O O O O O O Hf O O O O O O Hf O O Hf O Hf Hf O Hf O Hf Hf Hf O O O O O Ba Ba Ba Ba O O Ba O O O Ba Ba Ba O", "tags": "0110000011001011011111110101001001100110111010111110011011000011000001101222211212122212221112222212212111211111211122111211212112221111222121221111111111111111", "positions_angstrom": [[5.218, 5.362, 8.195], [0.784, 1.386, 15.798], [9.354, 3.115, 9.227], [4.324, 3.213, 6.306], [1.137, 1.319, 6.122], [6.629, 0.207, 6.324], [0.399, 10.289, 8.276], [4.559, 6.758, 7.636], [2.996, 4.108, 10.21], [1.268, 4.506, 12.172], [2.836, 3.386, 5.664], [2.194, 7.564, 6.852], [1.02, 8.544, 10.157], [7.838, 1.337, 8.441], [1.644, 3.505, 9.511], [8.508, 5.466, 10.119], [4.456, 1.588, 6.434], [9.053, 9.007, 10.01], [7.112, 4.612, 12.116], [0.576, 3.014, 12.098], [5.756, 5.424, 9.77], [4.571, 9.664, 9.547], [5.702, 8.544, 9.87], [7.774, 3.084, 12.213], [0.028, 6.51, 5.703], [1.181, 2.083, 13.263], [10.154, 7.907, 7.857], [1.581, 7.839, 11.504], [5.563, 3.87, 5.43], [4.366, 4.037, 7.728], [1.339, 2.624, 14.897], [4.326, 9.26, 6.483], [7.028, 4.199, 6.132], [9.596, 4.695, 9.218], [0.594, 7.374, 12.638], [3.38, 8.829, 8.848], [7.637, 2.713, 6.34], [7.06, 7.035, 11.52], [4.167, 10.434, 10.92], [1.472, 2.885, 6.4], [3.848, 5.004, 12.593], [9.433, 3.272, 12.212], [6.328, 8.449, 11.34], [0.607, 7.782, 6.533], [2.69, 5.094, 11.524], [0.201, 0.11, 6.654], [8.848, 9.952, 11.354], [7.131, 2.296, 13.409], [1.062, 2.445, 10.627], [9.206, 0.902, 10.706], [5.137, 8.521, 12.447], [1.792, 2.91, 7.992], [9.182, 0.542, 6.343], [7.031, 5.579, 10.789], [8.423, 1.935, 9.772], [9.522, 5.233, 7.753], [7.278, 2.546, 10.737], [2.55, 8.924, 12.316], [10.381, 8.952, 9.089], [7.81, 1.194, 6.84], [5.103, 0.162, 6.876], [3.623, 8.076, 7.422], [0.662, 4.826, 9.567], [9.475, 9.787, 12.775], [5.194, 0.178, 8.484], [0.514, 9.245, 5.819], [6.644, 5.122, 7.427], [0.252, 3.848, 5.927], [9.777, 5.136, 6.166], [3.96, 9.706, 12.392], [2.527, 6.616, 10.992], [8.309, 4.967, 5.444], [3.306, 2.01, 19.706], [5.232, 8.573, 22.649], [5.233, 5.854, 22.465], [1.735, 7.109, 24.046], [1.734, 5.855, 22.465], [9.644, 2.076, 19.728], [8.544, 6.45, 20.393], [5.23, 1.853, 24.038], [8.297, 7.784, 18.831], [3.48, 0.56, 24.403], [2.93, 8.506, 16.23], [6.981, 9.691, 22.935], [-0.018, 4.446, 22.952], [1.729, 3.328, 22.656], [3.196, 7.206, 17.71], [6.978, 3.001, 24.472], [8.728, 1.853, 24.04], [8.731, 3.332, 22.659], [6.864, 9.81, 20.681], [9.947, 1.33, 17.491], [5.132, 10.275, 18.618], [6.98, 8.255, 24.468], [1.725, 0.605, 22.451], [8.735, 5.86, 22.471], [8.728, 0.606, 22.452], [1.733, 8.575, 22.648], [-0.014, 7.096, 20.37], [-0.021, 3.0, 24.474], [5.23, 0.602, 22.45], [9.228, 10.39, 16.032], [3.481, 4.443, 22.945], [0.722, 8.948, 19.424], [2.035, 5.632, 18.327], [5.402, 5.653, 20.248], [3.483, 8.257, 24.467], [1.699, 5.945, 20.337], [7.588, 3.439, 19.09], [1.231, 2.339, 19.866], [0.482, 3.981, 14.962], [3.53, 5.022, 20.715], [5.232, 7.107, 24.047], [5.857, 4.348, 18.688], [4.911, 7.159, 18.783], [3.611, 9.912, 20.892], [6.978, 0.559, 24.407], [3.485, 5.812, 24.42], [9.21, 7.438, 15.472], [6.663, 7.191, 20.558], [6.873, 1.836, 20.057], [3.482, 9.692, 22.931], [7.097, 4.65, 20.876], [8.804, 5.049, 19.064], [6.982, 5.812, 24.425], [0.302, 8.274, 17.625], [8.732, 8.578, 22.657], [10.186, 9.862, 20.866], [8.512, 0.518, 20.358], [5.232, 3.328, 22.653], [-0.01, 5.813, 24.428], [1.728, 1.853, 24.039], [0.666, 4.231, 20.579], [4.828, 0.763, 20.338], [6.344, 8.628, 18.962], [6.808, 8.837, 16.933], [-0.017, 9.694, 22.933], [-0.023, 0.559, 24.408], [8.734, 7.11, 24.053], [8.826, 8.637, 17.043], [6.981, 4.446, 22.95], [2.946, 2.708, 15.163], [3.479, 3.001, 24.468], [-0.014, 8.256, 24.467], [3.969, 5.917, 16.435], [8.501, 2.716, 17.383], [3.138, 0.379, 17.092], [4.422, 2.596, 13.093], [3.953, 6.92, 14.364], [0.686, 9.358, 14.63], [8.879, 10.331, 18.504], [2.375, 7.859, 19.565], [-0.178, 5.213, 17.162], [7.223, 9.753, 11.632], [4.152, 0.108, 13.659], [1.042, 2.88, 18.031], [3.631, 3.757, 17.557], [7.272, 10.413, 14.557], [9.499, 5.828, 13.61], [1.08, 0.372, 18.696]]}, "run_times": ["melt and quench of 2 cells with the learned potential PET-MAD, 64 runs (160 atoms): 2,282 to 7,462 s each on 4 vCPUs (AMD EPYC, Intel Xeon).", "r²SCAN relaxation, 126 runs (160 atoms): 100 to 864 s each on 16 vCPUs (AMD EPYC, Intel Xeon).", "HSE06 single point, 4 runs (160 atoms): 441 to 710 s each on 16 vCPUs (AMD EPYC, Intel Xeon)."]}